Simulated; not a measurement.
{"series": "Ions by the loss of SH from SiClₙ(SH), in the gas", "what_changes": "the number of Cl ligands, n", "about": "These values are gathered from the members' own records, and the series may have further members that aren't given here. A pair of members is compared in the methods that have both. The methods disagree on it if two put it in opposite orders, each by more than any stated margin, and it's otherwise too close to tell if one is within that margin. Signs are counted likewise. A percentage is null where the mean size is within the margin. Agreement between methods doesn't show that they're right.", "quantities": [{"quantity": "the threshold at 0 K of dissociative attachment, with the electron on what is lost, in eV", "methods_and_checks": ["A threshold is the least energy that an electron has to bring for the parts at rest, with no barrier or resonance calculated, and a negative one means that the step gives out energy. Single points in PySCF, in a triple-zeta basis with diffuse functions (quadruple zeta for CCSD(T)), on ωB97X-D3(BJ) structures, with a shared spin–orbit shift and, unless the value is vertical, zero-point energy. A member may never have been made. Each ion has the lowest form that any start reached. Other isomers weren't searched for, and may lie lower. Thresholds of attachment aren't checked against measurements."], "members": [{"member": "e⁻ + SiCl(SH) → SiCl + SH⁻", "ωB97M-V": 1.44, "PBE0-D3(BJ)": 1.44, "r²SCAN-D4": 1.4, "B2GP-PLYP-D3(BJ)": 1.42, "CCSD(T)": 1.37}, {"member": "e⁻ + SiCl2(SH) → SiCl2 + SH⁻", "ωB97M-V": -0.4, "PBE0-D3(BJ)": 0.0, "r²SCAN-D4": 0.06, "B2GP-PLYP-D3(BJ)": -0.15, "CCSD(T)": -0.29}, {"member": "e⁻ + SiCl3(SH) → SiCl3 + SH⁻", "ωB97M-V": 1.6, "PBE0-D3(BJ)": 1.52, "r²SCAN-D4": 1.41, "B2GP-PLYP-D3(BJ)": 1.57, "CCSD(T)": 1.57}], "agreement": {"margin": 0.05, "all methods": {"on_each_member's_sign": {"agree": 2, "disagree": 1}, "on_each_pair's_order": {"agree": 2, "disagree": 0, "too_close_to_tell": 1}}, "PBE0-D3(BJ) against ωB97M-V": {"on_each_member's_sign": {"agree": 2, "disagree": 0, "too_close_to_tell": 1}, "on_each_pair's_order": {"agree": 3, "disagree": 0}, "mean_difference": 0.107, "mean_absolute_difference_as_percent_of_the_mean_size": 14.0, "mean_absolute_difference_in_changes_between_members_as_percent_of_their_mean_size": 24.0}, "r²SCAN-D4 against ωB97M-V": {"on_each_member's_sign": {"agree": 2, "disagree": 1}, "on_each_pair's_order": {"agree": 2, "disagree": 0, "too_close_to_tell": 1}, "mean_difference": 0.0767, "mean_absolute_difference_as_percent_of_the_mean_size": 20.1, "mean_absolute_difference_in_changes_between_members_as_percent_of_their_mean_size": 32.5}, "B2GP-PLYP-D3(BJ) against ωB97M-V": {"on_each_member's_sign": {"agree": 3, "disagree": 0}, "on_each_pair's_order": {"agree": 3, "disagree": 0}, "mean_difference": 0.0667, "mean_absolute_difference_as_percent_of_the_mean_size": 8.7, "mean_absolute_difference_in_changes_between_members_as_percent_of_their_mean_size": 14.0}, "CCSD(T) against ωB97M-V": {"on_each_member's_sign": {"agree": 3, "disagree": 0}, "on_each_pair's_order": {"agree": 3, "disagree": 0}, "mean_difference": 0.00333, "mean_absolute_difference_as_percent_of_the_mean_size": 6.1, "mean_absolute_difference_in_changes_between_members_as_percent_of_their_mean_size": 9.0}}}, {"quantity": "the threshold at 0 K of dissociative ionisation, in eV", "methods_and_checks": ["A threshold is the least energy that an electron has to bring for the parts at rest, with no barrier or resonance calculated, and a negative one means that the step gives out energy. Single points in PySCF, in a triple-zeta basis with diffuse functions (quadruple zeta for CCSD(T)), on ωB97X-D3(BJ) structures, with a shared spin–orbit shift and, unless the value is vertical, zero-point energy. A member may never have been made. Each ion has the lowest form that any start reached. Other isomers weren't searched for, and may lie lower. The check that follows covers only the members that are marked as within it. On 16 measured thresholds of dissociative ionisation (of halomethanes, three hydrides and three carbonyls), ωB97M-V is off by a mean of 0.25 eV (2.1%), which passes the limit of 3% that was set beforehand, as do its trends."], "members": [{"member": "e⁻ + SiCl(SH) → SiCl⁺ + SH + 2 e⁻", "ωB97M-V": 10.83, "PBE0-D3(BJ)": 11.07, "r²SCAN-D4": 11.09, "B2GP-PLYP-D3(BJ)": 10.87, "CCSD(T)": 10.92}, {"member": "e⁻ + SiCl2(SH) → SiCl2⁺ + SH + 2 e⁻", "ωB97M-V": 11.49, "PBE0-D3(BJ)": 11.65, "r²SCAN-D4": 11.6, "B2GP-PLYP-D3(BJ)": 11.53, "CCSD(T)": 11.58}, {"member": "e⁻ + SiCl3(SH) → SiCl3⁺ + SH + 2 e⁻", "ωB97M-V": 11.61, "PBE0-D3(BJ)": 11.66, "r²SCAN-D4": 11.59, "B2GP-PLYP-D3(BJ)": 11.58, "CCSD(T)": 11.65}], "agreement": {"margin": 0.05, "all methods": {"on_each_member's_sign": {"agree": 3, "disagree": 0}, "on_each_pair's_order": {"agree": 2, "disagree": 0, "too_close_to_tell": 1}}, "PBE0-D3(BJ) against ωB97M-V": {"on_each_member's_sign": {"agree": 3, "disagree": 0}, "on_each_pair's_order": {"agree": 2, "disagree": 0, "too_close_to_tell": 1}, "mean_difference": 0.15, "mean_absolute_difference_as_percent_of_the_mean_size": 1.3, "mean_absolute_difference_in_changes_between_members_as_percent_of_their_mean_size": 24.4}, "r²SCAN-D4 against ωB97M-V": {"on_each_member's_sign": {"agree": 3, "disagree": 0}, "on_each_pair's_order": {"agree": 2, "disagree": 0, "too_close_to_tell": 1}, "mean_difference": 0.117, "mean_absolute_difference_as_percent_of_the_mean_size": 1.1, "mean_absolute_difference_in_changes_between_members_as_percent_of_their_mean_size": 35.9}, "B2GP-PLYP-D3(BJ) against ωB97M-V": {"on_each_member's_sign": {"agree": 3, "disagree": 0}, "on_each_pair's_order": {"agree": 2, "disagree": 0, "too_close_to_tell": 1}, "mean_difference": 0.0167, "mean_absolute_difference_as_percent_of_the_mean_size": 0.3, "mean_absolute_difference_in_changes_between_members_as_percent_of_their_mean_size": 9.0}, "CCSD(T) against ωB97M-V": {"on_each_member's_sign": {"agree": 3, "disagree": 0}, "on_each_pair's_order": {"agree": 3, "disagree": 0}, "mean_difference": 0.0733, "mean_absolute_difference_as_percent_of_the_mean_size": 0.6, "mean_absolute_difference_in_changes_between_members_as_percent_of_their_mean_size": 6.4}}}, {"quantity": "the threshold at 0 K of dissociative attachment, with the electron on what remains, in eV", "methods_and_checks": ["A threshold is the least energy that an electron has to bring for the parts at rest, with no barrier or resonance calculated, and a negative one means that the step gives out energy. Single points in PySCF, in a triple-zeta basis with diffuse functions (quadruple zeta for CCSD(T)), on ωB97X-D3(BJ) structures, with a shared spin–orbit shift and, unless the value is vertical, zero-point energy. A member may never have been made. Each ion has the lowest form that any start reached. Other isomers weren't searched for, and may lie lower. Thresholds of attachment aren't checked against measurements."], "members": [{"member": "e⁻ + SiCl(SH) → SiCl⁻ + SH", "ωB97M-V": 2.6, "PBE0-D3(BJ)": 2.33, "r²SCAN-D4": 2.24, "B2GP-PLYP-D3(BJ)": 2.43, "CCSD(T)": 2.39}, {"member": "e⁻ + SiCl2(SH) → SiCl2⁻ + SH", "ωB97M-V": 0.79, "PBE0-D3(BJ)": 0.89, "r²SCAN-D4": 0.92, "B2GP-PLYP-D3(BJ)": 0.86, "CCSD(T)": 0.8}, {"member": "e⁻ + SiCl3(SH) → SiCl3⁻ + SH", "ωB97M-V": 0.84, "PBE0-D3(BJ)": 0.92, "r²SCAN-D4": 0.93, "B2GP-PLYP-D3(BJ)": 0.9, "CCSD(T)": 0.91}], "agreement": {"margin": 0.05, "all methods": {"on_each_member's_sign": {"agree": 3, "disagree": 0}, "on_each_pair's_order": {"agree": 2, "disagree": 0, "too_close_to_tell": 1}}, "PBE0-D3(BJ) against ωB97M-V": {"on_each_member's_sign": {"agree": 3, "disagree": 0}, "on_each_pair's_order": {"agree": 2, "disagree": 0, "too_close_to_tell": 1}, "mean_difference": -0.03, "mean_absolute_difference_as_percent_of_the_mean_size": 10.6, "mean_absolute_difference_in_changes_between_members_as_percent_of_their_mean_size": 20.4}, "r²SCAN-D4 against ωB97M-V": {"on_each_member's_sign": {"agree": 3, "disagree": 0}, "on_each_pair's_order": {"agree": 2, "disagree": 0, "too_close_to_tell": 1}, "mean_difference": -0.0467, "mean_absolute_difference_as_percent_of_the_mean_size": 13.7, "mean_absolute_difference_in_changes_between_members_as_percent_of_their_mean_size": 27.1}, "B2GP-PLYP-D3(BJ) against ωB97M-V": {"on_each_member's_sign": {"agree": 3, "disagree": 0}, "on_each_pair's_order": {"agree": 2, "disagree": 0, "too_close_to_tell": 1}, "mean_difference": -0.0133, "mean_absolute_difference_as_percent_of_the_mean_size": 7.1, "mean_absolute_difference_in_changes_between_members_as_percent_of_their_mean_size": 13.3}, "CCSD(T) against ωB97M-V": {"on_each_member's_sign": {"agree": 3, "disagree": 0}, "on_each_pair's_order": {"agree": 2, "disagree": 0, "too_close_to_tell": 1}, "mean_difference": -0.0433, "mean_absolute_difference_as_percent_of_the_mean_size": 6.9, "mean_absolute_difference_in_changes_between_members_as_percent_of_their_mean_size": 15.5}}}]}